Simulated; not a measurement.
{"series": "Ions by the loss of NHMe2 from MMe3(NHMe2), in the gas", "what_changes": "the central atom, M", "about": "These values are gathered from the members' own records, and the series may have further members that aren't given here. A pair of members is compared in the methods that have both. The methods disagree on it if two put it in opposite orders, each by more than any stated margin, and it's otherwise too close to tell if one is within that margin. Signs are counted likewise. A percentage is null where the mean size is within the margin. Agreement between methods doesn't show that they're right.", "quantities": [{"quantity": "the threshold at 0 K of dissociative ionisation, in eV", "methods_and_checks": ["A threshold is the least energy that an electron has to bring for the parts at rest, with no barrier or resonance calculated, and a negative one means that the step gives out energy. Single points in PySCF, in a triple-zeta basis with diffuse functions (quadruple zeta for CCSD(T)), on ωB97X-D3(BJ) structures, with a shared spin–orbit shift and, unless the value is vertical, zero-point energy. A member may never have been made. Each ion has the lowest form that any start reached. Other isomers weren't searched for, and may lie lower. The check that follows covers only the members that are marked as within it. On 16 measured thresholds of dissociative ionisation (of halomethanes, three hydrides and three carbonyls), ωB97M-V is off by a mean of 0.25 eV (2.1%), which passes the limit of 3% that was set beforehand, as do its trends."], "members": [{"member": "e⁻ + BMe3(NHMe2) → BMe3⁺ + HNMe2 + 2 e⁻", "ωB97M-V": 10.52, "PBE0-D3(BJ)": 10.35, "r²SCAN-D4": 10.18, "B2GP-PLYP-D3(BJ)": 10.52, "CCSD(T)": 10.79}, {"member": "e⁻ + AlMe3(NHMe2) → AlMe3⁺ + HNMe2 + 2 e⁻", "ωB97M-V": 10.06, "PBE0-D3(BJ)": 9.91, "r²SCAN-D4": 9.85, "B2GP-PLYP-D3(BJ)": 10.03, "CCSD(T)": 10.21}, {"member": "e⁻ + GaMe3(NHMe2) → GaMe3⁺ + HNMe2 + 2 e⁻", "ωB97M-V": 9.43, "PBE0-D3(BJ)": 9.28, "r²SCAN-D4": 9.23, "B2GP-PLYP-D3(BJ)": 9.43, "CCSD(T)": 9.61}, {"member": "e⁻ + InMe3(NHMe2) → InMe3⁺ + HNMe2 + 2 e⁻", "ωB97M-V": 8.87, "PBE0-D3(BJ)": 8.66, "r²SCAN-D4": 8.58, "B2GP-PLYP-D3(BJ)": 8.79, "CCSD(T)": 8.95}], "agreement": {"margin": 0.05, "all methods": {"on_each_member's_sign": {"agree": 4, "disagree": 0}, "on_each_pair's_order": {"agree": 6, "disagree": 0}}, "PBE0-D3(BJ) against ωB97M-V": {"on_each_member's_sign": {"agree": 4, "disagree": 0}, "on_each_pair's_order": {"agree": 6, "disagree": 0}, "mean_difference": -0.17, "mean_absolute_difference_as_percent_of_the_mean_size": 1.7, "mean_absolute_difference_in_changes_between_members_as_percent_of_their_mean_size": 3.6}, "r²SCAN-D4 against ωB97M-V": {"on_each_member's_sign": {"agree": 4, "disagree": 0}, "on_each_pair's_order": {"agree": 6, "disagree": 0}, "mean_difference": -0.26, "mean_absolute_difference_as_percent_of_the_mean_size": 2.7, "mean_absolute_difference_in_changes_between_members_as_percent_of_their_mean_size": 9.0}, "B2GP-PLYP-D3(BJ) against ωB97M-V": {"on_each_member's_sign": {"agree": 4, "disagree": 0}, "on_each_pair's_order": {"agree": 6, "disagree": 0}, "mean_difference": -0.0275, "mean_absolute_difference_as_percent_of_the_mean_size": 0.3, "mean_absolute_difference_in_changes_between_members_as_percent_of_their_mean_size": 4.8}, "CCSD(T) against ωB97M-V": {"on_each_member's_sign": {"agree": 4, "disagree": 0}, "on_each_pair's_order": {"agree": 6, "disagree": 0}, "mean_difference": 0.17, "mean_absolute_difference_as_percent_of_the_mean_size": 1.7, "mean_absolute_difference_in_changes_between_members_as_percent_of_their_mean_size": 10.8}}}, {"quantity": "the threshold at 0 K of dissociative attachment, with the electron on what remains, in eV", "methods_and_checks": ["A threshold is the least energy that an electron has to bring for the parts at rest, with no barrier or resonance calculated, and a negative one means that the step gives out energy. Single points in PySCF, in a triple-zeta basis with diffuse functions (quadruple zeta for CCSD(T)), on ωB97X-D3(BJ) structures, with a shared spin–orbit shift and, unless the value is vertical, zero-point energy. A member may never have been made. Each ion has the lowest form that any start reached. Other isomers weren't searched for, and may lie lower. Thresholds of attachment aren't checked against measurements."], "members": [{"member": "e⁻ + AlMe3(NHMe2) → AlMe3⁻ + HNMe2", "ωB97M-V": 1.36, "PBE0-D3(BJ)": 1.16, "r²SCAN-D4": 1.13, "B2GP-PLYP-D3(BJ)": 1.3, "CCSD(T)": 1.26}, {"member": "e⁻ + GaMe3(NHMe2) → GaMe3⁻ + HNMe2", "ωB97M-V": 1.05, "PBE0-D3(BJ)": 0.96, "r²SCAN-D4": 0.92, "B2GP-PLYP-D3(BJ)": 1.1, "CCSD(T)": 1.06}, {"member": "e⁻ + InMe3(NHMe2) → InMe3⁻ + HNMe2", "ωB97M-V": 0.6, "PBE0-D3(BJ)": 0.52, "r²SCAN-D4": 0.46, "B2GP-PLYP-D3(BJ)": 0.63, "CCSD(T)": 0.59}], "agreement": {"margin": 0.05, "all methods": {"on_each_member's_sign": {"agree": 3, "disagree": 0}, "on_each_pair's_order": {"agree": 3, "disagree": 0}}, "PBE0-D3(BJ) against ωB97M-V": {"on_each_member's_sign": {"agree": 3, "disagree": 0}, "on_each_pair's_order": {"agree": 3, "disagree": 0}, "mean_difference": -0.123, "mean_absolute_difference_as_percent_of_the_mean_size": 12.3, "mean_absolute_difference_in_changes_between_members_as_percent_of_their_mean_size": 15.8}, "r²SCAN-D4 against ωB97M-V": {"on_each_member's_sign": {"agree": 3, "disagree": 0}, "on_each_pair's_order": {"agree": 3, "disagree": 0}, "mean_difference": -0.167, "mean_absolute_difference_as_percent_of_the_mean_size": 16.6, "mean_absolute_difference_in_changes_between_members_as_percent_of_their_mean_size": 13.2}, "B2GP-PLYP-D3(BJ) against ωB97M-V": {"on_each_member's_sign": {"agree": 3, "disagree": 0}, "on_each_pair's_order": {"agree": 3, "disagree": 0}, "mean_difference": 0.00667, "mean_absolute_difference_as_percent_of_the_mean_size": 4.7, "mean_absolute_difference_in_changes_between_members_as_percent_of_their_mean_size": 14.5}, "CCSD(T) against ωB97M-V": {"on_each_member's_sign": {"agree": 3, "disagree": 0}, "on_each_pair's_order": {"agree": 3, "disagree": 0}, "mean_difference": -0.0333, "mean_absolute_difference_as_percent_of_the_mean_size": 4.0, "mean_absolute_difference_in_changes_between_members_as_percent_of_their_mean_size": 14.5}}}]}